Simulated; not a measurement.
{"formula": "TbPdGa", "space_group": "Pnma", "property": "electric field gradients and quadrupole couplings", "method": {"name": "r²SCAN", "program": "our DFT code", "known_error": "In our tests on 74 crystals, 83 quadrupole couplings of various elements lay typically 10% from the measured ones, and within 25% four times in five, though small ones can be far off."}, "notes": ["The gradients are for atoms at rest. Vzz is the tensor's principal value of largest size. A coupling is the size of eQVzz/h, for the isotope's tabulated quadrupole moment Q (Stone, IAEA, INDC(NDS)-0833, 2021).", "The gradient at Pd is what is left of large parts that cancel. In our repeats of gradients over 0.3 × 10²¹ V/m² that passed our other checks, our DFT code's and VASP's sizes differed by over a quarter at 3 of 36 sites of Pd and 12 of 55 of Pt.", "In our tests on five metals of lanthanides with 4f in the core, each relaxed in both codes, our DFT code's and VASP's gradients at atoms other than the lanthanide and Pt differed by up to a quarter, and small ones and their asymmetries by more.", "Any hyperfine field from the 4f moments of Tb is left out.", "The remaining notes are on the crystal's structure and ground state.", "Tb is calculated as trivalent, with its 4f electrons held in the core, so their moment and levels are left out. Its PAW file is pslibrary's, regenerated with an added f projector that was set by agreement with VASP."], "caution": "Some of these results are doubtful; see the notes after them.", "structure": {"cell": {"a": 6.971, "b": 4.464, "c": 7.555}, "sites": [["Tb", "4c", 0.0182, 0.25, 0.1997], ["Pd", "4c", 0.2865, 0.25, 0.9067], ["Ga", "4c", 0.1785, 0.25, 0.5783]], "relaxed_in": "r²SCAN", "starting_structure": "a calculated one from the Materials Project"}, "values": {"sites": {"Tb": {"Vzz_1e21_V_per_m2": null}, "Pd": {"Vzz_1e21_V_per_m2": 11.5, "asymmetry": 0.25, "isotope": "105Pd", "quadrupole_coupling_size_MHz": 184, "highest_NQR_line_MHz": 54.5}, "Ga": {"Vzz_1e21_V_per_m2": 6.72, "asymmetry": 0.15, "Vzz_axis": "along a (towards a neighbouring Pd)", "isotope": "69Ga", "quadrupole_coupling_size_MHz": 27.8, "highest_NQR_line_MHz": 13.9}}}, "ground_state": {"method": "r²SCAN", "program": "our DFT code", "energy_above_hull_meV_per_atom": 0, "magnetic_order_without_4f_moments": "none"}, "notes_on_the_results": {"notes": ["In 10²¹ V/m², Vzz comes out as +4.34 (asymmetry 0.25) at Tb. That isn't given as a value, since the 4f electrons are frozen as a round shell, which leaves out their own gradient.", "Among the atoms of Ga, Vzz lies along 2 different directions.", "By Löwdin's projections, Ga's p orbital along the axis of Vzz holds 0.75 electrons, and the two across it 0.86 each on average. These counts move charge from anions to cations, so they compare only between sites with like neighbours, and to about 0.03 electron. In our tests an imbalance of under 0.2 electron followed the gradient poorly.", "At Pd, a coarser mesh of k-points may change the gradient by up to a quarter, or by 0.04 × 10²¹ V/m² where it is small.", "The remaining notes are on the crystal's structure and ground state.", "Learned potentials relaxed some other structures of this formula and put them higher, and DFT didn't calculate them, so one may still be lower."]}, "run_times": {"this_property": ["Our DFT code, r²SCAN single point with electric field gradients, 2 runs (12 atoms): 11 s (400 k-points) and 22 s (840 k-points) on 16 vCPUs (AMD EPYC).", "Our DFT code, r²SCAN single point (12 atoms, 400 k-points): 19 s on 16 vCPUs (AMD EPYC).", "Together these used 14 vCPU-minutes."]}}